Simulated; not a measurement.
{"formula": "Ca3GeN3", "space_group": "R-3", "property": "dielectric response", "method": {"name": "r²SCAN perturbation theory, at 0 K", "program": "dft", "known_error": "In our tests against measurements, in r²SCAN, electronic permittivities of main-group and closed-shell compounds were typically 4% too high (65 crystals), and static ones under 20 were 4% off (85, mostly measured at room temperature)."}, "notes": ["In our tests on crystals that have gaps under 1.5 eV and no Pb or Bi, the electronic permittivity was up to 40% off.", "The indices and the reflectance, at normal incidence, hold well below the gap and above the vibrations, and the polarisability is by Clausius and Mossotti's relation. A single permittivity is a mean over directions, and the single index and the reflectance follow from the mean electronic permittivity. The principal indices are listed lowest first, and the birefringence is their spread.", "Tensors have x along a and y in the plane of a and b, and a Born tensor is that of the atom at its site's listed position, with a row for each direction of the field.", "The listed frequencies are harmonic, at Γ and transverse, with each degenerate set given once. Stability away from Γ wasn't calculated."], "caution": "Some of these results are doubtful; see the notes after them.", "values": {"static_permittivity": 13.8, "electronic_permittivity": 5.89, "ionic_permittivity": 7.88, "refractive_index": 2.43, "principal_refractive_indices": [2.339, 2.339, 2.593], "birefringence": 0.254, "reflectance_below_the_gap": 0.173, "electronic_polarisability_Å3_per_formula_unit": 16.7, "static_permittivity_tensor": [[13.1, 0, 0], [0, 13.1, 0], [0, 0, 15.1]], "electronic_permittivity_tensor": [[5.47, 0, 0], [0, 5.47, 0], [0, 0, 6.73]], "born_charges_e": [{"site": "Ca", "mean": 2.22, "tensor": [[2.09, 0.09, 0.61], [0.09, 2.39, -0.39], [0.41, -0.42, 2.2]]}, {"site": "Ge", "mean": 2.03, "tensor": [[2.19, 0.08, 0], [-0.08, 2.19, 0], [0, 0, 1.69]]}, {"site": "N", "mean": -2.9, "tensor": [[-2.8, 0.34, 0.28], [0.4, -3.14, -0.74], [0.06, -0.36, -2.76]]}], "infrared_active_frequencies_cm-1": [144, 166, 187, 199, 271, 292, 313, 324, 390, 406, 584, 621], "permittivity_that_each_adds": [0.1, 0.28, 0.45, 0.63, 1.38, 0.86, 0.24, 0.5, 1.11, 1.42, 0.85, 0.05], "other_optical_frequencies_cm-1": [161, 171, 197, 198, 239, 241, 265, 295, 326, 354, 425, 476, 593, 652], "highest_polar_longitudinal_frequency_cm-1": 681}, "structure": {"cell": {"a": 9.176, "c": 9.289}, "sites": [["Ca", "18f", 0.047, 0.2783, 0.1755], ["Ge", "6c", 0, 0, 0.3695], ["N", "18f", 0.0426, 0.2143, 0.6951]], "relaxed_in": "r²SCAN", "starting_structure": "a calculated one from the Open Quantum Materials Database"}, "ground_state": {"method": "r²SCAN", "program": "dft", "energy_above_hull_meV_per_atom": 0, "magnetic_order": "none"}, "notes_on_the_results": {"notes": ["The k-mesh may be coarse for the vibrations. It wasn't refined further, since a small error in their forces would change the static permittivity by under 4%.", "The least direct gap is only 1.16 eV in r²SCAN, whose gaps are usually too narrow, so the electronic permittivity and the figures that follow from it may be too large. In our tests r²SCAN's ε∞ was 7% above measurement in GaAs, but 29% in Cu₂O, whose band edge has d states.", "Of the 7.88 that the ions add to the mean permittivity, 1.42 comes from the vibration at 406 cm⁻¹ (kinetic energy 89% N), 1.38 from that at 271 cm⁻¹ (70% Ca, 18% Ge and 12% N) and 1.11 from that at 390 cm⁻¹ (80% N and 11% Ca). The lowest vibration that adds 0.1 or more is at 166 cm⁻¹ (62% Ca, 19% Ge and 18% N), and adds 0.28. The polar vibrations' mean frequency, weighted by what each adds and taken over inverse squares, is 288 cm⁻¹.", "The lowest optical vibration's kinetic energy is 90% Ca, and the highest one's 96% N.", "The structure's symmetry forbids piezoelectricity.", "The remaining notes are on the crystal's structure and ground state.", "At its size, the gap in r²SCAN is typically 20 to 40% too narrow, by our tests, and can be under half the real one."]}, "run_times": {"this_property": ["r²SCAN DFPT Γ-point phonons, permittivity and Born charges with their ground state (14 atoms, 5×5×5 k-mesh, 5×5×5 k-mesh for the density and further k-points of its own for the field's response): 45 s on 16 vCPUs (AMD EPYC)."]}}